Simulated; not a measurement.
{"formula": "LiBaGaN2", "space_group": "C2/m", "property": "orbital make-up of the electronic states", "method": {"name": "r²SCAN, with Löwdin's projections of the states", "program": "our DFT code", "known_error": "In our tests on 61 crystals, our DFT code and VASP agreed within 0.05 eV on a centre and 1 point on a share nine times in ten, but another choice of orbitals often changes a share by 10 to 60% of itself, and typically moves a centre by 0.1 eV, or by 0.3 for an early metal's d and 0.7 for a metal's p."}, "notes": ["Our DFT code projects the states on free atoms' orbitals, made orthogonal by Löwdin's method, and our own script averages over energy, so counts and shares are approximate.", "A shell's centre is the mean energy of the middle 80% of its filled states, over all its element's atoms, and its marks are the means around their 10% and 90% points. Its count includes its share of the bonds, so a formally empty shell has one too.", "What a shell has below the lowest energy that is counted, as in the 2s bands of N, O and F, is left out, so its count can be short.", "Energies are from the valence-band top, and states are counted down to −12 eV, or −17 for Ba 5p and Ga 4s. A shell may have gaps between its marks, so its centre is a mean and needn't be a level. Weight in a distant band can pull a mark far out, and the centre too.", "The shares of the highest filled and the lowest empty state are means over any states that are degenerate with them. Those within 0.3 eV can differ, since a flatter band nearby can outweigh that state.", "The empty d shell of Ba is projected on for the shares, and not for the counts.", "The d shell of Ba is wide enough to take in part of the neighbours' states, so its weight in the filled states can be too high.", "These states are calculated without spin–orbit coupling, which would split Ba 5p.", "The remaining notes are on the crystal's structure and ground state.", "The gap in r²SCAN is typically 20 to 30% too narrow, by our tests."], "caution": "Some of these results are doubtful; see the notes after them.", "values": {"filled_shells": {"Ba 5p": {"electrons_per_atom": 5.9, "centre_eV": -12.57, "lower_mark_eV": -14.0, "upper_mark_eV": -11.3}, "Ga 4s": {"electrons_per_atom": 0.9, "centre_eV": -7.21, "lower_mark_eV": -15.0, "upper_mark_eV": -4.1}, "Ga 4p": {"electrons_per_atom": 1.1, "centre_eV": -3.04, "lower_mark_eV": -8.7, "upper_mark_eV": -1.6}, "N 2p": {"electrons_per_atom": 4.5, "centre_eV": -1.76, "lower_mark_eV": -4.4, "upper_mark_eV": -0.5}}, "shares_within_0.3_eV_of_the_valence_band_top_percent": {"N 2p": 90, "Ba 5d": 4, "the rest": 5}, "shares_within_0.3_eV_of_the_conduction_band_bottom_percent": {"Ba 5d": 28, "N 2p": 10, "Ga 4s": 7, "Ga 4p": 7, "the rest": 47}, "shares_of_the_highest_filled_state_percent": {"N 2p": 93, "Ba 5d": 1, "Ga 4p": 1, "the rest": 5}, "shares_of_the_lowest_empty_state_percent": {"Ba 5d": 26, "Ga 4s": 8, "Ga 4p": 7, "N 2p": 5, "the rest": 54}}, "structure": {"cell": {"a": 10.931, "b": 3.463, "c": 7.66, "beta": 99.41}, "sites": [["Li", "4i", 0.1841, 0, 0.0461], ["Ba", "4i", 0.1567, 0, 0.6644], ["Ga", "4i", 0.4451, 0, 0.8343], ["N", "4i", 0.1189, 0, 0.2908], ["N", "4i", 0.3779, 0, 0.0703]], "relaxed_in": "r²SCAN", "starting_structure": "a calculated one from the Alexandria database"}, "ground_state": {"method": "r²SCAN", "program": "our DFT code", "energy_above_hull_meV_per_atom": 53, "magnetic_order": "none"}, "notes_on_the_results": {"notes": ["The highest energy at which Ba 5p holds most of the states is −11.75 eV, with no empty range between that and the next filled states.", "The rest of the states lies in shells that aren't named, such as most elements' outer s, or in no orbital, as between the atoms. At the conduction-band bottom it is so large that the named shells are a poor description. Most metals' empty p shells aren't projected on, so their neighbours' counts and shares take in part of that weight."]}, "run_times": {"this_property": ["Our DFT code, r²SCAN single point with density of states, 2 runs (10 atoms, 256 k-points, 2,312-point k-mesh for the density of states): 35 to 43 s each on 16 vCPUs (Intel Xeon).", "Of these, the runs added for the analysis of the shells (methods run: r²SCAN) used 11 vCPU-minutes.", "Of these, the runs added for the analysis of the band edges (methods run: r²SCAN) used 9.3 vCPU-minutes.", "A calculation may also rest on runs that weren't added for it."]}}